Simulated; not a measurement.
{"material": "IrGa on Ge(001)", "family": "metallic compounds on silicon and germanium", "design": {"semiconductor": "Ge", "face": "(001)", "contact": "IrGa"}, "name": "IrGa on Ge(001)", "semiconductor": "Ge", "semiconductor_face": "(001)", "contact": "IrGa", "contact_structure": "relaxed from COD 1523837", "contact_space_group": "Pm-3m", "spin": "none, so any magnetic order is left out", "terminating_element": null, "segregated_element": null, "method": "Periodic cells of alternating semiconductor and contact, each with two interfaces and its own orientation of the contact, which takes the strain. The learned potential PET-MAD chose each cell's endings and arrangement. Our DFT code then relaxed all but the semiconductor's middle in r²SCAN (PAW, 480 eV). A barrier joins r²SCAN's Fermi level to the bulk's HSE06 band edges through the electrostatic potential in that middle, with spin–orbit coupling in the valence edge. It and the interface energy are means of the cell's two interfaces. The interface energy is against the bulk semiconductor and the strained contact, whose strain energy is the learned potential's, at the chemical potentials given, which are in the middle of any range that is left free, and against the pure element for any added atoms. That with no reservoir has each cell at the potentials that favour it least, of those that the two crystals allow. A relaxation has settled once its forces are under 0.12 eV/Å and the next step promises under 0.03 eV, or once they are under 0.35 eV/Å and two steps have gained under 0.03 eV.", "check_against_measurements": {"summary": "This method failed its comparison with measurements on such contacts. Against published barriers of 12 compound contacts on Si and Ge, half of them sputtered nitrides and most with one reading, it was 0.30 eV off (root mean square). The difference between two contacts was 0.36 eV off, which is worse than the 0.26 eV of predicting none, and had the right sign in only 7 of 18 pairs that differ by 0.2 eV or more. Three of the nitrides, including the worst miss, had an amorphous layer at the interface, which the calculation lacks, but it fails without them too. SiGe and interface energies are unchecked. So these values are this method's, and aren't known to be a real contact's.", "properties": {}}, "known_limit": "In the comparison with measurements, six of the seven contacts on Ge whose electron barriers were calculated under 0.35 eV measure 0.49 to 0.60 eV. So a low calculated electron barrier on Ge, or a high one for holes, is probably not a real contact's.", "notes": ["every interface is clean and at 0 K; the search lets the outer 3 to 4 Å of each crystal mix, which for a reactive metal can take up most or all of the contact, as that may be only 11 Å thick", "the search is short and can miss the lowest arrangement, and the barriers have no image lowering or band bending", "the k-mesh is shifted to leave out the zone's centre, so states at a band's very edge aren't sampled; a negative barrier means that the Fermi level lies in the band, and its size is rough", "VASP supplied the band edges' small steps from the k-mesh to the true extrema, and the spin–orbit shift"], "caution": "Some of these results are doubtful; see the notes after them.", "electron_barrier_eV": 0.62, "hole_barrier_eV": 0.04, "hse06_band_gap_eV": 0.65, "interface_energy_J_per_m2": 0.63, "interface_energy_with_no_reservoir_J_per_m2": 0.85, "values_are": "means over the cells", "cells_without_a_result": 0, "barrier_standard_error_eV": 0.09, "barrier_standard_error_is": "from the difference between a cell's two interfaces", "chemical_potentials_against_the_elements_eV": {"Ge": 0.0, "Ir": -0.43, "Ga": -0.43}, "cells": [{"contact_face": "(100)", "contact_strains_percent": [-1.1, -1.1], "area_angstrom2": 80.5, "formula": "Ga45Ge80Ir37", "electron_barrier_eV": 0.63, "hole_barrier_eV": 0.02, "interface_energy_J_per_m2": 0.89, "k_mesh": [4, 4, 1], "largest_force_eV_per_angstrom": 0.05, "relaxation_settled": true, "thickest_mixed_layer_angstrom": 0.0, "contact_atoms": 82, "contact_atoms_over_3.6_angstrom_from_the_semiconductors": 63, "structure_from_the_learned_potential": {"lattice_angstrom": [[4.013, 8.027, 0.0], [-8.027, 4.013, 0.0], [0.742, -1.599, 38.24]], "species": ["Ga", "Ga", "Ga", "Ga", "Ga", "Ga", "Ga", "Ga", "Ga", "Ir", "Ir", "Ir", "Ir", "Ir", "Ir", "Ir", "Ir", "Ir", "Ga", "Ga", "Ga", "Ga", "Ga", "Ga", "Ga", "Ga", "Ga", "Ge", "Ge", "Ge", "Ge", "Ge", "Ge", "Ge", "Ge", "Ge", "Ge", "Ge", "Ge", "Ge", "Ge", "Ge", "Ge", "Ge", "Ge", "Ge", "Ge", "Ge", "Ge", "Ge", "Ge", "Ge", "Ge", "Ge", "Ge", "Ge", "Ge", "Ge", "Ge", "Ge", "Ge", "Ge", "Ge", "Ge", "Ge", "Ge", "Ge", "Ge", "Ge", "Ge", "Ge", "Ge", "Ge", "Ge", "Ge", "Ge", "Ge", "Ge", "Ge", "Ge", "Ge", "Ge", "Ge", "Ge", "Ge", "Ge", "Ge", "Ge", "Ge", "Ge", "Ge", "Ge", "Ge", "Ge", "Ge", "Ge", "Ge", "Ge", "Ge", "Ge", "Ge", "Ge", "Ge", "Ge", "Ge", "Ge", "Ge", "Ir", "Ga", "Ga", "Ga", "Ga", "Ga", "Ga", "Ga", "Ga", "Ga", "Ir", "Ir", "Ir", "Ir", "Ir", "Ir", "Ir", "Ir", "Ir", "Ga", "Ga", "Ga", "Ga", "Ga", "Ga", "Ga", "Ga", "Ga", "Ir", "Ir", "Ir", "Ir", "Ir", "Ir", "Ir", "Ir", "Ir", "Ga", "Ga", "Ga", "Ga", "Ga", "Ga", "Ga", "Ga", "Ga", "Ir", "Ir", "Ir", "Ir", "Ir", "Ir", "Ir", "Ir", "Ir"], "cartesian_positions_angstrom": [[-0.4, 8.402, -15.35], [0.927, 4.392, -15.365], [-0.418, 1.701, -15.356], [-1.738, 5.711, -15.352], [-3.048, 3.029, -15.357], [-4.419, 7.03, -15.35], [-5.768, 4.384, -15.338], [-3.065, 9.765, -15.325], [2.297, 7.048, -15.331], [-6.482, 6.39, -13.833], [-5.041, 9.066, -13.788], [1.653, 9.026, -13.794], [-3.739, 5.04, -13.76], [-2.419, 7.724, -13.744], [-1.031, 10.452, -13.755], [0.258, 6.364, -13.725], [-1.12, 3.708, -13.721], [-3.73, 11.77, -13.569], [-0.365, 8.398, -12.364], [0.942, 4.36, -12.325], [-4.466, 7.058, -12.281], [-2.958, 9.743, -12.213], [-5.724, 4.522, -12.183], [2.289, 6.945, -12.168], [-1.784, 5.72, -12.17], [-3.1, 2.962, -12.153], [-0.452, 1.728, -12.108], [-1.915, 2.103, -10.078], [-5.094, 5.928, -10.013], [2.634, 6.145, -9.823], [-2.529, 5.937, -9.823], [-2.84, 10.002, -9.799], [-5.926, 7.979, -8.669], [-6.004, 4.002, -8.575], [2.009, 8.144, -8.553], [-2.133, 8.004, -8.534], [-1.966, 3.972, -8.496], [0.081, 4.036, -7.177], [-0.041, 8.029, -7.185], [0.007, 0.135, -7.1], [-3.998, 3.896, -7.092], [-4.057, 8.007, -7.028], [-0.011, 9.965, -5.663], [-4.025, 5.957, -5.68], [-4.016, 10.089, -5.697], [0.017, 2.091, -5.662], [0.014, 6.033, -5.725], [2.007, 6.02, -4.257], [-2.007, 2.007, -4.257], [-2.007, 6.02, -4.257], [-2.007, 10.033, -4.257], [-6.02, 6.02, -4.257], [2.007, 8.027, -2.838], [-2.007, 4.013, -2.838], [-2.007, 8.027, -2.838], [-6.02, 4.013, -2.838], [-6.02, 8.027, -2.838], [-4.013, 8.027, -1.419], [0.0, 0.0, -1.419], [0.0, 4.013, -1.419], [0.0, 8.027, -1.419], [-4.013, 4.013, -1.419], [-4.013, 10.033, 0.0], [0.0, 2.007, 0.0], [0.0, 6.02, 0.0], [0.0, 10.033, 0.0], [-4.013, 6.02, 0.0], [-2.007, 6.02, 1.419], [-2.007, 10.033, 1.419], [-6.02, 6.02, 1.419], [2.007, 6.02, 1.419], [-2.007, 2.007, 1.419], [-2.007, 8.027, 2.838], [-6.02, 4.013, 2.838], [-6.02, 8.027, 2.838], [2.007, 8.027, 2.838], [-2.007, 4.013, 2.838], [0.0, 4.013, 4.257], [0.0, 8.027, 4.257], [-4.013, 4.013, 4.257], [-4.013, 8.027, 4.257], [0.0, 0.0, 4.257], [0.019, 6.034, 5.689], [-0.031, 10.048, 5.692], [-4.01, 6.008, 5.705], [-4.055, 10.026, 5.696], [0.03, 1.996, 5.643], [-1.971, 2.054, 7.017], [-1.976, 6.049, 7.12], [-6.039, 5.934, 7.12], [-2.065, 10.064, 7.134], [1.988, 5.99, 7.177], [2.016, 8.127, 8.456], [-1.826, 4.013, 8.479], [1.894, 3.888, 8.554], [-2.054, 8.068, 8.556], [-6.114, 3.981, 8.663], [-3.857, 3.938, 9.751], [0.02, 8.102, 9.872], [-4.116, 8.02, 9.929], [-0.196, 0.208, 10.214], [-0.014, 3.813, 10.216], [0.595, 6.093, 11.111], [-3.881, 5.904, 11.163], [-4.91, 10.002, 11.166], [-3.649, 2.051, 11.322], [-6.027, 4.933, 11.999], [-0.265, 2.079, 12.032], [-5.012, 2.76, 13.377], [0.348, 6.723, 13.476], [-2.343, 1.446, 13.469], [-0.999, 4.051, 13.508], [-3.555, 5.488, 13.542], [-4.967, 9.494, 13.546], [-6.423, 6.948, 13.589], [-7.857, 4.08, 13.61], [-2.294, 8.123, 13.618], [-5.653, 4.824, 14.965], [-2.938, 10.192, 14.996], [-0.278, 8.782, 15.022], [-3.026, 3.449, 15.043], [-4.335, 7.489, 15.029], [-1.61, 6.079, 15.042], [2.288, 7.445, 15.116], [1.021, 4.813, 15.142], [-0.356, 2.103, 15.151], [-4.99, 2.78, 16.616], [-3.669, 5.462, 16.629], [-6.324, 6.787, 16.64], [-7.672, 4.095, 16.634], [-4.982, 9.479, 16.657], [-2.37, 1.453, 16.668], [-2.318, 8.131, 16.629], [-1.015, 4.129, 16.668], [0.32, 6.81, 16.703], [-2.992, 10.135, 18.184], [-0.343, 8.81, 18.241], [2.349, 7.463, 18.235], [-4.333, 7.463, 18.203], [-1.676, 6.132, 18.225], [1.012, 4.786, 18.248], [-5.674, 4.781, 18.18], [-3.014, 3.458, 18.227], [-0.325, 2.11, 18.175], [-7.677, 4.113, 19.751], [-5.018, 2.786, 19.773], [-2.333, 1.444, 19.764], [-4.995, 9.464, 19.768], [-2.338, 8.139, 19.783], [0.335, 6.794, 19.782], [-6.339, 6.793, 19.755], [-3.676, 5.46, 19.776], [-0.997, 4.122, 19.768], [-3.003, 10.143, 21.341], [-0.33, 8.808, 21.338], [2.351, 7.455, 21.299], [-4.335, 7.465, 21.316], [-1.668, 6.129, 21.336], [1.013, 4.788, 21.335], [-5.685, 4.789, 21.294], [-3.003, 3.445, 21.313], [-0.324, 2.112, 21.278]]}, "structure_relaxed_in_r2scan": {"lattice_angstrom": [[4.013, 8.027, 0.0], [-8.027, 4.013, 0.0], [0.76, -1.559, 38.064]], "species": ["Ga", "Ga", "Ga", "Ga", "Ga", "Ga", "Ga", "Ga", "Ga", "Ir", "Ir", "Ir", "Ir", "Ir", "Ir", "Ir", "Ir", "Ir", "Ga", "Ga", "Ga", "Ga", "Ga", "Ga", "Ga", "Ga", "Ga", "Ge", "Ge", "Ge", "Ge", "Ge", "Ge", "Ge", "Ge", "Ge", "Ge", "Ge", "Ge", "Ge", "Ge", "Ge", "Ge", "Ge", "Ge", "Ge", "Ge", "Ge", "Ge", "Ge", "Ge", "Ge", "Ge", "Ge", "Ge", "Ge", "Ge", "Ge", "Ge", "Ge", "Ge", "Ge", "Ge", "Ge", "Ge", "Ge", "Ge", "Ge", "Ge", "Ge", "Ge", "Ge", "Ge", "Ge", "Ge", "Ge", "Ge", "Ge", "Ge", "Ge", "Ge", "Ge", "Ge", "Ge", "Ge", "Ge", "Ge", "Ge", "Ge", "Ge", "Ge", "Ge", "Ge", "Ge", "Ge", "Ge", "Ge", "Ge", "Ge", "Ge", "Ge", "Ge", "Ge", "Ge", "Ge", "Ge", "Ge", "Ir", "Ga", "Ga", "Ga", "Ga", "Ga", "Ga", "Ga", "Ga", "Ga", "Ir", "Ir", "Ir", "Ir", "Ir", "Ir", "Ir", "Ir", "Ir", "Ga", "Ga", "Ga", "Ga", "Ga", "Ga", "Ga", "Ga", "Ga", "Ir", "Ir", "Ir", "Ir", "Ir", "Ir", "Ir", "Ir", "Ir", "Ga", "Ga", "Ga", "Ga", "Ga", "Ga", "Ga", "Ga", "Ga", "Ir", "Ir", "Ir", "Ir", "Ir", "Ir", "Ir", "Ir", "Ir"], "cartesian_positions_angstrom": [[-0.414, 8.357, -15.277], [0.908, 4.358, -15.295], [-0.436, 1.669, -15.292], [-1.752, 5.682, -15.284], [-3.074, 2.994, -15.294], [-4.433, 7.007, -15.291], [-5.777, 4.351, -15.285], [-3.086, 9.715, -15.258], [2.272, 7.013, -15.257], [-6.495, 6.364, -13.815], [-5.066, 9.023, -13.73], [1.627, 8.988, -13.742], [-3.753, 5.005, -13.753], [-2.438, 7.691, -13.704], [-1.05, 10.402, -13.744], [0.239, 6.332, -13.696], [-1.14, 3.679, -13.709], [-3.743, 11.731, -13.601], [-0.388, 8.372, -12.289], [0.897, 4.314, -12.24], [-4.505, 7.01, -12.244], [-2.966, 9.723, -12.187], [-5.722, 4.475, -12.172], [2.264, 6.917, -12.133], [-1.792, 5.694, -12.136], [-3.129, 2.939, -12.129], [-0.442, 1.718, -12.109], [-1.899, 2.117, -10.063], [-5.077, 5.956, -9.977], [2.63, 6.169, -9.779], [-2.518, 5.939, -9.78], [-2.854, 10.023, -9.784], [-5.916, 8.0, -8.652], [-6.007, 4.013, -8.566], [1.997, 8.163, -8.525], [-2.113, 8.024, -8.53], [-1.95, 3.976, -8.464], [0.094, 4.037, -7.15], [-0.039, 8.046, -7.159], [0.006, 0.139, -7.092], [-4.002, 3.909, -7.091], [-4.041, 8.019, -7.03], [-0.011, 9.982, -5.655], [-4.025, 5.969, -5.683], [-4.017, 10.089, -5.696], [0.017, 2.086, -5.653], [0.016, 6.04, -5.714], [2.007, 6.02, -4.257], [-2.007, 2.007, -4.257], [-2.007, 6.02, -4.257], [-2.007, 10.033, -4.257], [-6.02, 6.02, -4.257], [2.007, 8.027, -2.838], [-2.007, 4.013, -2.838], [-2.007, 8.027, -2.838], [-6.02, 4.013, -2.838], [-6.02, 8.027, -2.838], [-4.013, 8.027, -1.419], [0.0, 0.0, -1.419], [0.0, 4.013, -1.419], [0.0, 8.027, -1.419], [-4.013, 4.013, -1.419], [-4.013, 10.033, 0.0], [0.0, 2.007, 0.0], [0.0, 6.02, 0.0], [0.0, 10.033, 0.0], [-4.013, 6.02, 0.0], [-2.007, 6.02, 1.419], [-2.007, 10.033, 1.419], [-6.02, 6.02, 1.419], [2.007, 6.02, 1.419], [-2.007, 2.007, 1.419], [-2.007, 8.027, 2.838], [-6.02, 4.013, 2.838], [-6.02, 8.027, 2.838], [2.007, 8.027, 2.838], [-2.007, 4.013, 2.838], [0.0, 4.013, 4.257], [0.0, 8.027, 4.257], [-4.013, 4.013, 4.257], [-4.013, 8.027, 4.257], [0.0, 0.0, 4.257], [0.018, 6.037, 5.696], [-0.026, 10.052, 5.693], [-4.014, 6.006, 5.705], [-4.058, 10.025, 5.7], [0.026, 1.996, 5.637], [-1.964, 2.058, 7.022], [-1.982, 6.034, 7.117], [-6.048, 5.953, 7.116], [-2.061, 10.053, 7.126], [1.988, 5.992, 7.198], [2.001, 8.144, 8.474], [-1.833, 4.009, 8.498], [1.875, 3.887, 8.577], [-2.065, 8.056, 8.535], [-6.117, 3.985, 8.641], [-3.879, 3.946, 9.76], [-0.009, 8.104, 9.868], [-4.113, 8.027, 9.919], [-0.181, 0.188, 10.209], [-0.029, 3.848, 10.253], [0.615, 6.113, 11.102], [-3.867, 5.929, 11.175], [-4.899, 10.004, 11.155], [-3.758, 2.048, 11.315], [-6.025, 4.863, 11.902], [-0.246, 2.082, 12.081], [-5.034, 2.758, 13.393], [0.346, 6.716, 13.469], [-2.356, 1.445, 13.423], [-0.988, 4.05, 13.52], [-3.566, 5.489, 13.541], [-4.953, 9.489, 13.529], [-6.39, 6.913, 13.579], [-7.838, 4.091, 13.617], [-2.291, 8.121, 13.503], [-5.67, 4.816, 15.008], [-2.951, 10.181, 15.002], [-0.262, 8.768, 14.997], [-3.018, 3.444, 15.04], [-4.341, 7.472, 15.025], [-1.618, 6.076, 15.035], [2.314, 7.44, 15.109], [1.024, 4.789, 15.116], [-0.349, 2.093, 15.149], [-4.995, 2.77, 16.574], [-3.665, 5.455, 16.589], [-6.33, 6.788, 16.61], [-7.67, 4.094, 16.614], [-4.982, 9.471, 16.611], [-2.364, 1.445, 16.618], [-2.312, 8.137, 16.564], [-1.008, 4.124, 16.625], [0.324, 6.803, 16.636], [-2.995, 10.136, 18.158], [-0.34, 8.806, 18.169], [2.347, 7.465, 18.176], [-4.327, 7.462, 18.146], [-1.671, 6.133, 18.164], [1.014, 4.788, 18.186], [-5.672, 4.785, 18.137], [-3.008, 3.453, 18.174], [-0.325, 2.109, 18.141], [-7.68, 4.116, 19.685], [-5.013, 2.78, 19.699], [-2.339, 1.443, 19.692], [-5.001, 9.468, 19.697], [-2.331, 8.138, 19.702], [0.336, 6.797, 19.702], [-6.34, 6.798, 19.681], [-3.67, 5.463, 19.697], [-0.993, 4.125, 19.694], [-3.0, 10.143, 21.248], [-0.33, 8.802, 21.238], [2.346, 7.461, 21.213], [-4.334, 7.469, 21.223], [-1.66, 6.133, 21.235], [1.016, 4.788, 21.237], [-5.679, 4.798, 21.193], [-3.004, 3.452, 21.214], [-0.322, 2.114, 21.191]]}}, {"contact_face": "(110)", "contact_strains_percent": [-0.5, -6.2], "area_angstrom2": 96.6, "formula": "Ga48Ge108Ir48", "electron_barrier_eV": 0.59, "hole_barrier_eV": 0.06, "interface_energy_J_per_m2": 0.19, "k_mesh": [4, 2, 1], "largest_force_eV_per_angstrom": 0.027, "relaxation_settled": true, "thickest_mixed_layer_angstrom": 0.0, "contact_atoms": 96, "contact_atoms_over_3.6_angstrom_from_the_semiconductors": 68, "structure_from_the_learned_potential": {"lattice_angstrom": [[8.027, 0.0, 0.0], [0.0, 12.04, 0.0], [-4.023, -5.028, 39.894]], "species": ["Ga", "Ga", "Ga", "Ga", "Ga", "Ga", "Ga", "Ga", "Ir", "Ir", "Ir", "Ir", "Ir", "Ir", "Ir", "Ir", "Ir", "Ir", "Ir", "Ir", "Ga", "Ga", "Ga", "Ga", "Ga", "Ga", "Ga", "Ga", "Ir", "Ir", "Ir", "Ir", "Ge", "Ge", "Ge", "Ge", "Ge", "Ge", "Ge", "Ge", "Ge", "Ge", "Ge", "Ge", "Ge", "Ge", "Ge", "Ge", "Ge", "Ge", "Ge", "Ge", "Ge", "Ge", "Ge", "Ge", "Ge", "Ge", "Ge", "Ge", "Ge", "Ge", "Ge", "Ge", "Ge", "Ge", "Ge", "Ge", "Ge", "Ge", "Ge", "Ge", "Ge", "Ge", "Ge", "Ge", "Ge", "Ge", "Ge", "Ge", "Ge", "Ge", "Ge", "Ge", "Ge", "Ge", "Ge", "Ge", "Ge", "Ge", "Ge", "Ge", "Ge", "Ge", "Ge", "Ge", "Ge", "Ge", "Ge", "Ge", "Ge", "Ge", "Ge", "Ge", "Ge", "Ge", "Ge", "Ge", "Ge", "Ge", "Ge", "Ge", "Ge", "Ge", "Ge", "Ge", "Ge", "Ge", "Ge", "Ge", "Ge", "Ge", "Ge", "Ge", "Ge", "Ge", "Ge", "Ge", "Ge", "Ge", "Ge", "Ge", "Ge", "Ge", "Ge", "Ge", "Ge", "Ge", "Ge", "Ge", "Ir", "Ir", "Ir", "Ir", "Ga", "Ga", "Ga", "Ga", "Ga", "Ga", "Ga", "Ga", "Ir", "Ir", "Ir", "Ir", "Ir", "Ir", "Ir", "Ir", "Ir", "Ir", "Ir", "Ir", "Ga", "Ga", "Ga", "Ga", "Ga", "Ga", "Ga", "Ga", "Ir", "Ir", "Ir", "Ir", "Ir", "Ir", "Ir", "Ir", "Ga", "Ga", "Ga", "Ga", "Ga", "Ga", "Ga", "Ga", "Ir", "Ir", "Ir", "Ir", "Ir", "Ir", "Ir", "Ir", "Ga", "Ga", "Ga", "Ga", "Ga", "Ga", "Ga", "Ga"], "cartesian_positions_angstrom": [[4.028, 2.012, -15.683], [8.042, 2.012, -15.683], [8.041, 5.0, -15.867], [4.028, 5.0, -15.867], [8.041, 8.036, -15.876], [4.028, 8.036, -15.876], [8.041, 11.07, -15.866], [4.028, 11.07, -15.866], [2.021, 6.518, -15.994], [6.034, 6.518, -15.994], [2.021, 9.556, -16.0], [6.034, 9.556, -16.0], [2.022, 3.487, -15.927], [6.035, 0.541, -15.94], [6.035, 3.487, -15.927], [2.021, 0.541, -15.94], [8.042, 6.522, -13.734], [4.029, 6.522, -13.734], [8.042, 9.546, -13.732], [4.028, 9.546, -13.732], [6.037, 5.009, -13.726], [2.024, 5.009, -13.726], [2.023, 11.061, -13.729], [6.036, 11.061, -13.729], [6.037, 2.009, -13.624], [2.023, 2.009, -13.624], [6.036, 8.034, -13.417], [2.023, 8.034, -13.417], [8.041, 3.546, -13.197], [4.028, 3.546, -13.197], [8.041, 0.479, -13.179], [4.028, 0.479, -13.179], [8.034, 5.546, -11.49], [4.021, 5.546, -11.49], [8.035, 10.519, -11.488], [4.022, 10.519, -11.488], [8.035, 2.021, -11.251], [4.022, 2.021, -11.251], [2.013, 5.874, -10.041], [6.027, 5.874, -10.041], [2.015, 10.188, -10.041], [6.029, 10.188, -10.04], [2.015, 2.015, -9.828], [6.029, 2.015, -9.828], [2.012, 8.032, -8.739], [6.025, 8.032, -8.739], [2.013, 4.022, -8.45], [2.012, 12.045, -8.454], [6.026, 4.022, -8.45], [6.025, 12.045, -8.453], [4.018, 8.031, -7.237], [8.031, 8.031, -7.237], [8.032, 4.028, -7.047], [4.018, 4.028, -7.047], [4.018, 12.034, -7.05], [8.031, 12.034, -7.05], [4.014, 2.01, -5.656], [4.014, 6.066, -5.698], [4.014, 9.996, -5.699], [0.001, 2.01, -5.656], [0.001, 6.066, -5.698], [0.001, 9.996, -5.699], [6.02, 10.033, -4.257], [6.02, 2.007, -4.257], [6.02, 6.02, -4.257], [2.007, 10.033, -4.257], [2.007, 2.007, -4.257], [2.007, 6.02, -4.257], [6.02, 12.04, -2.838], [6.02, 4.013, -2.838], [6.02, 8.027, -2.838], [2.007, 12.04, -2.838], [2.007, 4.013, -2.838], [2.007, 8.027, -2.838], [0.0, 8.027, -1.419], [0.0, 0.0, -1.419], [0.0, 4.013, -1.419], [4.013, 8.027, -1.419], [4.013, 0.0, -1.419], [4.013, 4.013, -1.419], [0.0, 10.033, 0.0], [0.0, 2.007, 0.0], [0.0, 6.02, 0.0], [4.013, 10.033, 0.0], [4.013, 2.007, 0.0], [4.013, 6.02, 0.0], [2.007, 6.02, 1.419], [2.007, 10.033, 1.419], [2.007, 2.007, 1.419], [6.02, 6.02, 1.419], [6.02, 10.033, 1.419], [6.02, 2.007, 1.419], [2.007, 8.027, 2.838], [2.007, 12.04, 2.838], [2.007, 4.013, 2.838], [6.02, 8.027, 2.838], [6.02, 12.04, 2.838], [6.02, 4.013, 2.838], [4.013, 4.013, 4.257], [4.013, 8.027, 4.257], [4.013, 0.0, 4.257], [8.027, 4.013, 4.257], [8.027, 8.027, 4.257], [8.027, 0.0, 4.257], [4.01, 6.02, 5.66], [4.01, 10.048, 5.695], [4.01, 1.991, 5.695], [8.023, 6.02, 5.659], [8.023, 10.048, 5.695], [8.024, 1.991, 5.695], [2.002, 6.017, 7.067], [6.015, 6.017, 7.067], [6.016, 1.953, 7.134], [2.002, 1.953, 7.134], [6.015, 10.077, 7.132], [2.002, 10.077, 7.132], [2.0, 4.002, 8.467], [6.013, 4.001, 8.467], [1.999, 8.03, 8.47], [6.012, 8.03, 8.47], [2.0, 12.034, 8.676], [6.013, 12.034, 8.676], [4.005, 4.008, 9.871], [8.018, 4.008, 9.87], [8.017, 8.019, 9.873], [4.004, 8.019, 9.874], [4.005, 12.035, 10.174], [8.019, 12.035, 10.173], [4.002, 6.01, 11.249], [8.016, 6.01, 11.249], [4.003, 2.156, 11.464], [8.016, 2.155, 11.463], [8.016, 9.873, 11.463], [4.003, 9.872, 11.463], [6.007, 6.007, 12.669], [1.994, 6.007, 12.669], [1.995, 2.485, 12.908], [6.008, 2.485, 12.908], [1.995, 9.539, 12.909], [6.008, 9.539, 12.909], [1.991, 4.486, 14.617], [6.004, 4.486, 14.617], [1.991, 7.546, 14.603], [6.004, 7.546, 14.603], [8.018, 12.03, 14.843], [4.005, 12.03, 14.843], [4.001, 6.019, 15.048], [8.015, 6.019, 15.049], [8.016, 3.018, 15.137], [4.003, 3.018, 15.137], [4.003, 9.004, 15.151], [8.017, 9.004, 15.151], [1.996, 1.505, 15.148], [6.009, 1.505, 15.149], [1.998, 10.518, 15.153], [6.011, 10.518, 15.153], [4.012, 4.541, 17.345], [4.013, 7.488, 17.362], [-0.001, 4.541, 17.345], [-0.0, 7.488, 17.362], [4.011, 1.512, 17.409], [8.024, 1.512, 17.409], [4.011, 10.514, 17.421], [8.025, 10.514, 17.421], [2.006, 12.032, 17.292], [6.019, 12.032, 17.292], [2.006, 3.028, 17.281], [6.019, 3.028, 17.281], [2.006, 8.997, 17.286], [6.019, 8.997, 17.286], [6.019, 6.015, 17.107], [2.006, 6.015, 17.107], [2.007, 1.502, 19.569], [6.021, 1.502, 19.569], [2.009, 4.518, 19.551], [6.022, 4.518, 19.551], [2.008, 7.515, 19.564], [6.022, 7.515, 19.564], [2.007, 10.527, 19.581], [6.021, 10.527, 19.581], [4.015, 12.034, 19.558], [0.002, 12.034, 19.558], [4.015, 3.008, 19.542], [0.002, 3.008, 19.542], [4.016, 6.016, 19.544], [0.002, 6.016, 19.544], [4.015, 9.021, 19.554], [0.002, 9.021, 19.554], [0.002, 1.501, 21.741], [4.015, 1.501, 21.741], [0.003, 4.516, 21.733], [4.016, 4.516, 21.733], [0.002, 7.526, 21.749], [4.015, 7.526, 21.749], [0.001, 10.523, 21.761], [4.014, 10.523, 21.761], [2.009, 12.032, 21.769], [6.022, 12.032, 21.769], [2.01, 3.008, 21.754], [6.023, 3.008, 21.754], [2.01, 6.02, 21.76], [6.023, 6.02, 21.76], [2.008, 9.024, 21.771], [6.022, 9.024, 21.771]]}, "structure_relaxed_in_r2scan": {"lattice_angstrom": [[8.027, 0.0, 0.0], [0.0, 12.04, 0.0], [-4.01, -5.01, 40.001]], "species": ["Ga", "Ga", "Ga", "Ga", "Ga", "Ga", "Ga", "Ga", "Ir", "Ir", "Ir", "Ir", "Ir", "Ir", "Ir", "Ir", "Ir", "Ir", "Ir", "Ir", "Ga", "Ga", "Ga", "Ga", "Ga", "Ga", "Ga", "Ga", "Ir", "Ir", "Ir", "Ir", "Ge", "Ge", "Ge", "Ge", "Ge", "Ge", "Ge", "Ge", "Ge", "Ge", "Ge", "Ge", "Ge", "Ge", "Ge", "Ge", "Ge", "Ge", "Ge", "Ge", "Ge", "Ge", "Ge", "Ge", "Ge", "Ge", "Ge", "Ge", "Ge", "Ge", "Ge", "Ge", "Ge", "Ge", "Ge", "Ge", "Ge", "Ge", "Ge", "Ge", "Ge", "Ge", "Ge", "Ge", "Ge", "Ge", "Ge", "Ge", "Ge", "Ge", "Ge", "Ge", "Ge", "Ge", "Ge", "Ge", "Ge", "Ge", "Ge", "Ge", "Ge", "Ge", "Ge", "Ge", "Ge", "Ge", "Ge", "Ge", "Ge", "Ge", "Ge", "Ge", "Ge", "Ge", "Ge", "Ge", "Ge", "Ge", "Ge", "Ge", "Ge", "Ge", "Ge", "Ge", "Ge", "Ge", "Ge", "Ge", "Ge", "Ge", "Ge", "Ge", "Ge", "Ge", "Ge", "Ge", "Ge", "Ge", "Ge", "Ge", "Ge", "Ge", "Ge", "Ge", "Ge", "Ge", "Ge", "Ge", "Ir", "Ir", "Ir", "Ir", "Ga", "Ga", "Ga", "Ga", "Ga", "Ga", "Ga", "Ga", "Ir", "Ir", "Ir", "Ir", "Ir", "Ir", "Ir", "Ir", "Ir", "Ir", "Ir", "Ir", "Ga", "Ga", "Ga", "Ga", "Ga", "Ga", "Ga", "Ga", "Ir", "Ir", "Ir", "Ir", "Ir", "Ir", "Ir", "Ir", "Ga", "Ga", "Ga", "Ga", "Ga", "Ga", "Ga", "Ga", "Ir", "Ir", "Ir", "Ir", "Ir", "Ir", "Ir", "Ir", "Ga", "Ga", "Ga", "Ga", "Ga", "Ga", "Ga", "Ga"], "cartesian_positions_angstrom": [[4.015, 2.006, -15.65], [8.029, 2.006, -15.65], [8.029, 4.978, -15.899], [4.015, 4.978, -15.899], [8.029, 8.026, -15.87], [4.016, 8.026, -15.87], [8.029, 11.078, -15.896], [4.016, 11.078, -15.896], [2.009, 6.505, -15.992], [6.022, 6.505, -15.992], [2.009, 9.55, -16.0], [6.022, 9.55, -16.0], [2.009, 3.464, -15.993], [6.022, 0.55, -16.018], [6.022, 3.464, -15.993], [2.009, 0.55, -16.018], [8.03, 6.494, -13.737], [4.016, 6.494, -13.737], [8.03, 9.564, -13.74], [4.016, 9.564, -13.74], [6.023, 4.928, -13.761], [2.009, 4.928, -13.761], [2.01, 11.135, -13.766], [6.023, 11.135, -13.766], [6.023, 2.001, -13.672], [2.009, 2.001, -13.672], [6.023, 8.026, -13.396], [2.01, 8.026, -13.396], [8.029, 3.52, -13.133], [4.016, 3.52, -13.133], [8.03, 0.496, -13.124], [4.016, 0.496, -13.124], [8.028, 5.528, -11.49], [4.014, 5.528, -11.49], [8.028, 10.522, -11.49], [4.015, 10.522, -11.49], [8.028, 2.016, -11.192], [4.014, 2.016, -11.192], [2.007, 5.88, -10.055], [6.021, 5.88, -10.055], [2.008, 10.172, -10.053], [6.021, 10.172, -10.053], [2.007, 2.008, -9.8], [6.021, 2.008, -9.8], [2.007, 8.026, -8.727], [6.021, 8.026, -8.727], [2.008, 4.032, -8.443], [2.008, 12.023, -8.444], [6.021, 4.032, -8.443], [6.021, 12.023, -8.444], [4.014, 8.028, -7.233], [8.027, 8.028, -7.233], [8.027, 4.028, -7.046], [4.014, 4.028, -7.046], [4.014, 12.026, -7.047], [8.028, 12.026, -7.047], [4.014, 2.007, -5.659], [4.014, 6.063, -5.696], [4.014, 9.992, -5.696], [0.0, 2.007, -5.659], [0.0, 6.063, -5.696], [0.0, 9.992, -5.696], [6.02, 10.033, -4.257], [6.02, 2.007, -4.257], [6.02, 6.02, -4.257], [2.007, 10.033, -4.257], [2.007, 2.007, -4.257], [2.007, 6.02, -4.257], [6.02, 12.04, -2.838], [6.02, 4.013, -2.838], [6.02, 8.027, -2.838], [2.007, 12.04, -2.838], [2.007, 4.013, -2.838], [2.007, 8.027, -2.838], [0.0, 8.027, -1.419], [0.0, 0.0, -1.419], [0.0, 4.013, -1.419], [4.013, 8.027, -1.419], [4.013, 0.0, -1.419], [4.013, 4.013, -1.419], [0.0, 10.033, 0.0], [0.0, 2.007, 0.0], [0.0, 6.02, 0.0], [4.013, 10.033, 0.0], [4.013, 2.007, 0.0], [4.013, 6.02, 0.0], [2.007, 6.02, 1.419], [2.007, 10.033, 1.419], [2.007, 2.007, 1.419], [6.02, 6.02, 1.419], [6.02, 10.033, 1.419], [6.02, 2.007, 1.419], [2.007, 8.027, 2.838], [2.007, 12.04, 2.838], [2.007, 4.013, 2.838], [6.02, 8.027, 2.838], [6.02, 12.04, 2.838], [6.02, 4.013, 2.838], [4.013, 4.013, 4.257], [4.013, 8.027, 4.257], [4.013, 0.0, 4.257], [8.027, 4.013, 4.257], [8.027, 8.027, 4.257], [8.027, 0.0, 4.257], [4.012, 6.02, 5.659], [4.012, 10.054, 5.693], [4.012, 1.986, 5.693], [8.026, 6.02, 5.659], [8.025, 10.054, 5.693], [8.026, 1.985, 5.693], [2.006, 6.019, 7.065], [6.019, 6.019, 7.065], [6.019, 1.956, 7.128], [2.005, 1.956, 7.128], [6.018, 10.081, 7.128], [2.005, 10.081, 7.128], [2.005, 4.002, 8.462], [6.018, 4.002, 8.462], [2.005, 8.035, 8.463], [6.018, 8.035, 8.463], [2.005, 12.038, 8.671], [6.018, 12.038, 8.67], [4.012, 3.995, 9.859], [8.025, 3.995, 9.859], [8.025, 8.04, 9.861], [4.012, 8.04, 9.861], [4.011, 12.039, 10.16], [8.024, 12.039, 10.16], [4.011, 6.017, 11.219], [8.024, 6.017, 11.219], [4.011, 2.149, 11.477], [8.024, 2.149, 11.476], [8.023, 9.888, 11.475], [4.01, 9.888, 11.476], [6.017, 6.008, 12.612], [2.004, 6.008, 12.612], [2.003, 2.501, 12.912], [6.017, 2.501, 12.912], [2.002, 9.539, 12.912], [6.016, 9.539, 12.912], [1.998, 4.505, 14.555], [6.011, 4.505, 14.555], [1.997, 7.528, 14.542], [6.01, 7.528, 14.542], [8.024, 12.038, 14.818], [4.011, 12.038, 14.818], [4.006, 6.025, 15.097], [8.019, 6.025, 15.097], [8.021, 3.098, 15.182], [4.008, 3.098, 15.182], [4.008, 8.927, 15.189], [8.021, 8.927, 15.189], [2.004, 1.531, 15.158], [6.018, 1.531, 15.158], [2.004, 10.5, 15.161], [6.018, 10.5, 15.161], [4.02, 4.562, 17.415], [4.02, 7.476, 17.443], [0.006, 4.562, 17.415], [0.006, 7.476, 17.443], [4.016, 1.52, 17.412], [8.03, 1.52, 17.411], [4.016, 10.514, 17.421], [8.03, 10.514, 17.421], [2.01, 12.038, 17.291], [6.023, 12.038, 17.291], [2.011, 3.047, 17.318], [6.024, 3.047, 17.318], [2.011, 8.986, 17.317], [6.024, 8.986, 17.317], [6.025, 6.02, 17.074], [2.012, 6.02, 17.074], [2.012, 1.502, 19.606], [6.025, 1.502, 19.606], [2.014, 4.51, 19.615], [6.027, 4.51, 19.615], [2.014, 7.529, 19.627], [6.027, 7.529, 19.627], [2.012, 10.539, 19.611], [6.025, 10.539, 19.611], [4.018, 12.042, 19.59], [0.005, 12.042, 19.59], [4.019, 3.006, 19.589], [0.006, 3.006, 19.589], [4.02, 6.015, 19.602], [0.007, 6.015, 19.602], [4.019, 9.036, 19.594], [0.006, 9.036, 19.594], [0.006, 1.512, 21.814], [4.019, 1.512, 21.814], [0.006, 4.514, 21.81], [4.02, 4.514, 21.81], [0.006, 7.525, 21.798], [4.02, 7.525, 21.798], [0.006, 10.544, 21.806], [4.019, 10.544, 21.806], [2.012, 12.048, 21.831], [6.026, 12.048, 21.831], [2.013, 3.012, 21.829], [6.026, 3.012, 21.829], [2.013, 6.018, 21.828], [6.026, 6.018, 21.828], [2.012, 9.039, 21.821], [6.026, 9.039, 21.821]]}}, {"contact_face": "(110)", "contact_strains_percent": [4.9, -1.1], "area_angstrom2": 80.5, "formula": "Ga42Ge91Ir35", "electron_barrier_eV": 0.64, "hole_barrier_eV": 0.01, "interface_energy_J_per_m2": 0.78, "k_mesh": [4, 4, 1], "largest_force_eV_per_angstrom": 0.089, "relaxation_settled": true, "thickest_mixed_layer_angstrom": 0.0, "contact_atoms": 77, "contact_atoms_over_3.6_angstrom_from_the_semiconductors": 57, "structure_from_the_learned_potential": {"lattice_angstrom": [[4.013, 8.027, 0.0], [-8.027, 4.013, 0.0], [1.05, 0.822, 40.892]], "species": ["Ga", "Ga", "Ga", "Ga", "Ga", "Ga", "Ir", "Ir", "Ir", "Ir", "Ir", "Ir", "Ir", "Ga", "Ga", "Ga", "Ga", "Ga", "Ga", "Ir", "Ge", "Ge", "Ge", "Ge", "Ge", "Ge", "Ge", "Ge", "Ge", "Ge", "Ge", "Ge", "Ge", "Ge", "Ge", "Ge", "Ge", "Ge", "Ge", "Ge", "Ge", "Ge", "Ge", "Ge", "Ge", "Ge", "Ge", "Ge", "Ge", "Ge", "Ge", "Ge", "Ge", "Ge", "Ge", "Ge", "Ge", "Ge", "Ge", "Ge", "Ge", "Ge", "Ge", "Ge", "Ge", "Ge", "Ge", "Ge", "Ge", "Ge", "Ge", "Ge", "Ge", "Ge", "Ge", "Ge", "Ge", "Ge", "Ge", "Ge", "Ge", "Ge", "Ge", "Ge", "Ge", "Ge", "Ge", "Ge", "Ge", "Ge", "Ge", "Ge", "Ge", "Ge", "Ge", "Ge", "Ge", "Ge", "Ge", "Ge", "Ge", "Ge", "Ge", "Ge", "Ge", "Ge", "Ge", "Ge", "Ge", "Ge", "Ge", "Ir", "Ga", "Ir", "Ir", "Ga", "Ga", "Ir", "Ga", "Ga", "Ga", "Ir", "Ir", "Ir", "Ir", "Ir", "Ga", "Ga", "Ga", "Ga", "Ga", "Ga", "Ir", "Ir", "Ir", "Ir", "Ir", "Ir", "Ga", "Ga", "Ga", "Ga", "Ga", "Ga", "Ir", "Ir", "Ir", "Ir", "Ir", "Ir", "Ga", "Ga", "Ga", "Ga", "Ga", "Ga", "Ir", "Ir", "Ir", "Ir", "Ir", "Ir", "Ga", "Ga", "Ga", "Ga", "Ga", "Ga"], "cartesian_positions_angstrom": [[-1.167, 8.488, -16.904], [1.794, 7.142, -16.848], [-3.686, 9.88, -16.892], [-3.082, 4.44, -16.83], [-5.672, 5.821, -16.857], [-0.243, 3.111, -16.637], [-0.575, 5.634, -16.946], [-3.318, 6.998, -16.919], [-2.656, 1.841, -16.902], [0.049, 0.572, -16.854], [-5.45, 3.108, -16.867], [2.161, 4.44, -16.787], [0.208, 7.806, -15.008], [-1.901, 6.308, -14.876], [-4.391, 7.963, -14.865], [-4.156, 2.302, -14.809], [-6.587, 3.852, -14.786], [0.959, 5.338, -14.73], [2.471, 9.047, -14.644], [-1.9, 3.739, -14.702], [-0.209, 4.074, -12.908], [-8.054, 4.085, -12.864], [-3.562, 3.918, -12.882], [-0.649, 7.996, -12.733], [-3.308, 8.047, -12.682], [0.082, 2.071, -11.458], [-3.921, 5.974, -11.451], [-4.003, 10.078, -11.428], [-0.016, 10.027, -11.378], [-0.154, 5.991, -11.346], [1.961, 6.02, -10.045], [-5.957, 6.041, -10.026], [-1.961, 1.969, -10.004], [-2.015, 10.135, -9.935], [-2.049, 5.974, -9.844], [2.031, 4.029, -8.58], [2.019, 8.002, -8.565], [-6.003, 4.083, -8.511], [-2.021, 8.068, -8.537], [-2.01, 3.945, -8.499], [0.025, 4.0, -7.124], [0.005, 8.029, -7.128], [4.012, 8.039, -7.113], [-4.015, 8.054, -7.108], [-4.007, 4.007, -7.077], [-0.003, 10.021, -5.675], [-4.01, 6.035, -5.683], [-4.013, 10.049, -5.678], [0.002, 2.01, -5.68], [0.002, 6.017, -5.697], [2.007, 6.02, -4.257], [-2.007, 2.007, -4.257], [-2.007, 6.02, -4.257], [-2.007, 10.033, -4.257], [-6.02, 6.02, -4.257], [2.007, 8.027, -2.838], [-2.007, 4.013, -2.838], [-2.007, 8.027, -2.838], [-6.02, 4.013, -2.838], [-6.02, 8.027, -2.838], [-4.013, 8.027, -1.419], [0.0, 0.0, -1.419], [0.0, 4.013, -1.419], [0.0, 8.027, -1.419], [-4.013, 4.013, -1.419], [-4.013, 10.033, 0.0], [0.0, 2.007, 0.0], [0.0, 6.02, 0.0], [0.0, 10.033, 0.0], [-4.013, 6.02, 0.0], [-2.007, 6.02, 1.419], [-2.007, 10.033, 1.419], [-6.02, 6.02, 1.419], [2.007, 6.02, 1.419], [-2.007, 2.007, 1.419], [-2.007, 8.027, 2.838], [-6.02, 4.013, 2.838], [-6.02, 8.027, 2.838], [2.007, 8.027, 2.838], [-2.007, 4.013, 2.838], [0.0, 4.013, 4.257], [0.0, 8.027, 4.257], [-4.013, 4.013, 4.257], [-4.013, 8.027, 4.257], [0.0, 0.0, 4.257], [-0.017, 6.026, 5.697], [0.016, 10.02, 5.669], [-4.026, 6.026, 5.68], [-4.018, 10.036, 5.674], [0.001, 2.003, 5.702], [-1.992, 10.008, 7.062], [2.005, 6.069, 7.111], [-2.041, 5.993, 7.123], [-6.013, 6.059, 7.134], [-2.017, 1.949, 7.132], [-5.951, 3.983, 8.474], [-2.025, 8.027, 8.516], [-2.092, 3.951, 8.534], [1.97, 4.1, 8.552], [2.01, 8.009, 8.65], [-0.1, 4.037, 9.927], [-4.028, 8.147, 9.946], [-7.886, 4.036, 9.949], [-4.05, 3.929, 10.027], [-0.078, 7.933, 10.026], [0.572, 2.078, 11.219], [-4.073, 6.077, 11.292], [-0.181, 9.899, 11.526], [-0.434, 5.904, 11.522], [-3.726, 10.152, 11.526], [2.142, 7.185, 12.652], [-5.796, 6.488, 13.042], [1.324, 4.806, 13.081], [-2.395, 6.228, 13.101], [-2.01, 9.67, 13.221], [-2.675, 3.832, 13.506], [-5.717, 4.082, 13.55], [1.345, 9.357, 13.449], [-3.984, 8.209, 13.515], [-0.253, 2.009, 13.591], [-0.548, 7.643, 13.799], [1.32, 6.534, 14.946], [-4.232, 4.023, 15.721], [-6.881, 5.375, 15.646], [-1.503, 2.881, 15.672], [-2.396, 7.985, 15.595], [-1.886, 5.438, 15.54], [-4.612, 6.586, 15.524], [-2.613, 10.618, 15.548], [2.918, 8.249, 15.559], [0.815, 4.092, 15.621], [0.133, 9.506, 15.626], [-3.903, 11.331, 17.648], [-5.921, 7.378, 17.727], [1.402, 8.552, 17.667], [-0.59, 4.748, 17.714], [-1.302, 9.88, 17.686], [-3.243, 6.077, 17.712], [-5.608, 4.672, 17.748], [-3.696, 8.702, 17.593], [-0.234, 2.014, 17.738], [1.786, 5.976, 17.474], [-2.903, 3.309, 17.756], [-0.867, 7.302, 17.567], [-4.947, 9.361, 19.718], [-6.964, 5.324, 19.866], [0.41, 6.624, 19.772], [-1.62, 2.579, 19.854], [-2.27, 7.979, 19.779], [-4.278, 3.953, 19.78], [-2.613, 10.66, 19.762], [-4.608, 6.657, 19.811], [2.74, 7.978, 19.778], [0.727, 3.974, 19.796], [0.086, 9.275, 19.782], [-1.926, 5.303, 19.809], [-5.917, 7.385, 21.894], [-3.965, 11.306, 21.872], [-0.592, 4.603, 21.902], [1.39, 8.605, 21.935], [-3.29, 5.924, 21.875], [-1.287, 9.976, 21.836], [-3.597, 8.64, 21.866], [-5.634, 4.65, 21.909], [1.79, 5.945, 21.88], [-0.258, 1.967, 21.948], [-0.91, 7.262, 21.872], [-2.966, 3.276, 21.932]]}, "structure_relaxed_in_r2scan": {"lattice_angstrom": [[4.013, 8.027, 0.0], [-8.027, 4.013, 0.0], [0.96, 0.893, 40.772]], "species": ["Ga", "Ga", "Ga", "Ga", "Ga", "Ga", "Ir", "Ir", "Ir", "Ir", "Ir", "Ir", "Ir", "Ga", "Ga", "Ga", "Ga", "Ga", "Ga", "Ir", "Ge", "Ge", "Ge", "Ge", "Ge", "Ge", "Ge", "Ge", "Ge", "Ge", "Ge", "Ge", "Ge", "Ge", "Ge", "Ge", "Ge", "Ge", "Ge", "Ge", "Ge", "Ge", "Ge", "Ge", "Ge", "Ge", "Ge", "Ge", "Ge", "Ge", "Ge", "Ge", "Ge", "Ge", "Ge", "Ge", "Ge", "Ge", "Ge", "Ge", "Ge", "Ge", "Ge", "Ge", "Ge", "Ge", "Ge", "Ge", "Ge", "Ge", "Ge", "Ge", "Ge", "Ge", "Ge", "Ge", "Ge", "Ge", "Ge", "Ge", "Ge", "Ge", "Ge", "Ge", "Ge", "Ge", "Ge", "Ge", "Ge", "Ge", "Ge", "Ge", "Ge", "Ge", "Ge", "Ge", "Ge", "Ge", "Ge", "Ge", "Ge", "Ge", "Ge", "Ge", "Ge", "Ge", "Ge", "Ge", "Ge", "Ge", "Ge", "Ir", "Ga", "Ir", "Ir", "Ga", "Ga", "Ir", "Ga", "Ga", "Ga", "Ir", "Ir", "Ir", "Ir", "Ir", "Ga", "Ga", "Ga", "Ga", "Ga", "Ga", "Ir", "Ir", "Ir", "Ir", "Ir", "Ir", "Ga", "Ga", "Ga", "Ga", "Ga", "Ga", "Ir", "Ir", "Ir", "Ir", "Ir", "Ir", "Ga", "Ga", "Ga", "Ga", "Ga", "Ga", "Ir", "Ir", "Ir", "Ir", "Ir", "Ir", "Ga", "Ga", "Ga", "Ga", "Ga", "Ga"], "cartesian_positions_angstrom": [[-1.162, 8.39, -16.813], [1.841, 7.102, -16.754], [-3.661, 9.912, -16.777], [-3.069, 4.335, -16.758], [-5.645, 5.791, -16.747], [-0.226, 3.058, -16.548], [-0.511, 5.564, -16.858], [-3.289, 6.858, -16.849], [-2.611, 1.747, -16.854], [0.134, 0.557, -16.797], [-5.437, 2.951, -16.81], [2.267, 4.469, -16.747], [0.239, 7.741, -14.935], [-1.851, 6.228, -14.803], [-4.316, 7.907, -14.823], [-4.075, 2.213, -14.79], [-6.222, 3.956, -14.617], [1.044, 5.259, -14.662], [2.514, 9.001, -14.598], [-1.92, 3.669, -14.649], [-0.214, 4.071, -12.873], [-7.981, 4.089, -12.868], [-3.81, 4.026, -12.972], [-0.681, 8.012, -12.665], [-3.312, 8.063, -12.605], [0.067, 2.071, -11.42], [-3.948, 6.003, -11.388], [-4.017, 10.111, -11.385], [-0.086, 10.1, -11.399], [-0.158, 5.992, -11.323], [1.942, 6.036, -10.016], [-5.984, 6.055, -9.973], [-2.009, 1.999, -10.032], [-2.036, 10.139, -9.905], [-2.052, 5.971, -9.822], [2.017, 4.048, -8.555], [1.996, 8.038, -8.574], [-6.024, 4.085, -8.49], [-2.04, 8.068, -8.527], [-2.031, 3.945, -8.492], [0.006, 4.006, -7.115], [-0.006, 8.039, -7.127], [3.987, 8.052, -7.11], [-4.027, 8.06, -7.095], [-4.023, 4.007, -7.071], [-0.006, 10.025, -5.672], [-4.012, 6.035, -5.681], [-4.018, 10.058, -5.677], [-0.002, 2.017, -5.677], [-0.002, 6.025, -5.697], [2.007, 6.02, -4.257], [-2.007, 2.007, -4.257], [-2.007, 6.02, -4.257], [-2.007, 10.033, -4.257], [-6.02, 6.02, -4.257], [2.007, 8.027, -2.838], [-2.007, 4.013, -2.838], [-2.007, 8.027, -2.838], [-6.02, 4.013, -2.838], [-6.02, 8.027, -2.838], [-4.013, 8.027, -1.419], [0.0, 0.0, -1.419], [0.0, 4.013, -1.419], [0.0, 8.027, -1.419], [-4.013, 4.013, -1.419], [-4.013, 10.033, 0.0], [0.0, 2.007, 0.0], [0.0, 6.02, 0.0], [0.0, 10.033, 0.0], [-4.013, 6.02, 0.0], [-2.007, 6.02, 1.419], [-2.007, 10.033, 1.419], [-6.02, 6.02, 1.419], [2.007, 6.02, 1.419], [-2.007, 2.007, 1.419], [-2.007, 8.027, 2.838], [-6.02, 4.013, 2.838], [-6.02, 8.027, 2.838], [2.007, 8.027, 2.838], [-2.007, 4.013, 2.838], [0.0, 4.013, 4.257], [0.0, 8.027, 4.257], [-4.013, 4.013, 4.257], [-4.013, 8.027, 4.257], [0.0, 0.0, 4.257], [-0.006, 6.027, 5.694], [0.031, 10.023, 5.666], [-4.009, 6.025, 5.679], [-4.006, 10.036, 5.668], [0.016, 2.002, 5.697], [-1.979, 10.015, 7.051], [2.022, 6.068, 7.096], [-2.022, 5.996, 7.125], [-5.996, 6.048, 7.124], [-1.992, 1.963, 7.122], [-5.931, 3.979, 8.468], [-1.995, 8.039, 8.503], [-2.04, 3.956, 8.535], [2.018, 4.093, 8.525], [2.036, 8.013, 8.62], [-0.03, 4.042, 9.919], [-3.991, 8.114, 9.94], [-7.867, 4.026, 9.941], [-4.012, 3.9, 10.004], [-0.04, 7.964, 10.009], [0.613, 2.068, 11.221], [-4.017, 6.026, 11.249], [-0.142, 9.905, 11.55], [-0.382, 5.917, 11.503], [-3.694, 10.129, 11.506], [2.062, 7.115, 12.529], [-5.712, 6.461, 13.009], [1.455, 4.763, 13.153], [-2.336, 6.135, 13.046], [-1.985, 9.679, 13.233], [-2.642, 3.75, 13.474], [-5.726, 4.083, 13.576], [1.394, 9.274, 13.47], [-3.873, 8.12, 13.453], [-0.224, 1.993, 13.571], [-0.558, 7.605, 13.852], [1.373, 6.548, 14.925], [-4.253, 4.074, 15.738], [-6.891, 5.443, 15.632], [-1.537, 2.877, 15.67], [-2.422, 7.965, 15.62], [-1.949, 5.405, 15.527], [-4.648, 6.652, 15.537], [-2.667, 10.61, 15.526], [2.911, 8.3, 15.532], [0.721, 4.168, 15.669], [0.103, 9.568, 15.586], [-3.907, 11.368, 17.618], [-5.945, 7.42, 17.735], [1.37, 8.528, 17.627], [-0.679, 4.683, 17.786], [-1.311, 9.869, 17.676], [-3.277, 6.058, 17.726], [-5.638, 4.69, 17.724], [-3.712, 8.712, 17.595], [-0.251, 2.027, 17.718], [1.732, 5.974, 17.47], [-2.945, 3.283, 17.742], [-0.896, 7.261, 17.563], [-4.95, 9.415, 19.703], [-6.969, 5.336, 19.826], [0.363, 6.61, 19.78], [-1.663, 2.532, 19.822], [-2.306, 7.97, 19.783], [-4.317, 3.95, 19.744], [-2.636, 10.666, 19.733], [-4.634, 6.686, 19.793], [2.697, 7.98, 19.748], [0.709, 3.988, 19.793], [0.053, 9.25, 19.758], [-1.983, 5.305, 19.821], [-5.921, 7.445, 21.855], [-3.981, 11.354, 21.832], [-0.637, 4.589, 21.877], [1.35, 8.601, 21.914], [-3.346, 5.901, 21.855], [-1.329, 9.951, 21.797], [-3.612, 8.659, 21.846], [-5.66, 4.659, 21.874], [1.766, 5.976, 21.855], [-0.268, 1.982, 21.906], [-0.94, 7.249, 21.86], [-3.017, 3.257, 21.882]]}}, {"contact_face": "(100)", "contact_strains_percent": [-6.2, -6.2], "area_angstrom2": 64.4, "formula": "Ga40Ge66Ir35", "electron_barrier_eV": 0.6, "hole_barrier_eV": 0.06, "interface_energy_J_per_m2": 0.65, "rough_electron_barriers_at_the_semiconductors_upper_and_lower_faces_from_the_field_in_its_middle_eV": [0.25, 0.95], "depth_of_the_deepest_atom_whose_bonding_differs_from_the_bulks_angstrom": 4.3, "k_mesh": [4, 4, 1], "largest_force_eV_per_angstrom": 0.112, "relaxation_settled": true, "thickest_mixed_layer_angstrom": 0.2, "contact_atoms": 75, "contact_atoms_over_3.6_angstrom_from_the_semiconductors": 55, "structure_from_the_learned_potential": {"lattice_angstrom": [[8.027, 0.0, 0.0], [0.0, 8.027, 0.0], [-1.674, -4.068, 39.729]], "species": ["Ir", "Ir", "Ir", "Ir", "Ir", "Ir", "Ir", "Ir", "Ga", "Ga", "Ga", "Ga", "Ga", "Ga", "Ga", "Ga", "Ge", "Ir", "Ge", "Ge", "Ge", "Ge", "Ge", "Ge", "Ge", "Ge", "Ge", "Ge", "Ge", "Ge", "Ge", "Ge", "Ge", "Ge", "Ge", "Ge", "Ge", "Ge", "Ge", "Ge", "Ge", "Ge", "Ge", "Ge", "Ge", "Ge", "Ge", "Ge", "Ge", "Ge", "Ge", "Ge", "Ge", "Ge", "Ge", "Ge", "Ge", "Ge", "Ge", "Ge", "Ge", "Ge", "Ge", "Ge", "Ge", "Ge", "Ge", "Ge", "Ge", "Ge", "Ge", "Ge", "Ge", "Ge", "Ge", "Ge", "Ge", "Ge", "Ge", "Ge", "Ge", "Ge", "Ge", "Ir", "Ir", "Ga", "Ga", "Ga", "Ga", "Ga", "Ga", "Ga", "Ga", "Ir", "Ir", "Ir", "Ir", "Ir", "Ir", "Ir", "Ir", "Ga", "Ga", "Ga", "Ga", "Ga", "Ga", "Ga", "Ga", "Ir", "Ir", "Ir", "Ir", "Ir", "Ir", "Ir", "Ir", "Ga", "Ga", "Ga", "Ga", "Ga", "Ga", "Ga", "Ga", "Ir", "Ir", "Ir", "Ir", "Ir", "Ir", "Ir", "Ir", "Ga", "Ga", "Ga", "Ga", "Ga", "Ga", "Ga", "Ga"], "cartesian_positions_angstrom": [[5.726, 4.023, -16.864], [1.673, 4.022, -16.836], [3.704, 1.966, -16.774], [3.703, 6.078, -16.775], [1.669, 8.036, -16.62], [7.672, 6.044, -16.53], [7.671, 2.0, -16.529], [5.709, 8.035, -16.21], [3.74, 4.022, -15.31], [7.697, 4.023, -15.081], [1.726, 5.943, -15.076], [1.724, 2.1, -15.075], [3.61, 8.038, -14.978], [7.787, 8.034, -14.874], [5.59, 2.177, -14.88], [5.586, 5.868, -14.879], [2.156, 4.018, -13.271], [4.802, 4.023, -13.089], [7.323, 4.022, -12.607], [3.194, 8.037, -12.588], [0.624, 8.035, -12.573], [4.078, 5.89, -11.586], [4.08, 2.158, -11.581], [8.025, 2.026, -11.288], [8.027, 6.018, -11.286], [2.097, 2.13, -9.988], [2.099, 5.913, -9.987], [5.968, 1.929, -9.953], [5.967, 6.108, -9.954], [2.055, 8.035, -8.639], [6.003, 4.018, -8.598], [5.998, 8.032, -8.465], [2.024, 4.021, -8.457], [0.049, 0.004, -7.148], [7.996, 4.018, -7.119], [3.982, 8.03, -7.089], [4.044, 4.018, -7.091], [4.013, 6.023, -5.673], [4.014, 2.011, -5.673], [0.002, 6.029, -5.695], [0.002, 2.005, -5.695], [6.02, 2.007, -4.257], [6.02, 6.02, -4.257], [2.007, 2.007, -4.257], [2.007, 6.02, -4.257], [6.02, 4.013, -2.838], [6.02, 8.027, -2.838], [2.007, 4.013, -2.838], [2.007, 8.027, -2.838], [0.0, 0.0, -1.419], [0.0, 4.013, -1.419], [4.013, 0.0, -1.419], [4.013, 4.013, -1.419], [0.0, 2.007, 0.0], [0.0, 6.02, 0.0], [4.013, 2.007, 0.0], [4.013, 6.02, 0.0], [2.007, 6.02, 1.419], [2.007, 2.007, 1.419], [6.02, 6.02, 1.419], [6.02, 2.007, 1.419], [2.007, 8.027, 2.838], [2.007, 4.013, 2.838], [6.02, 8.027, 2.838], [6.02, 4.013, 2.838], [4.013, 4.013, 4.257], [4.013, 0.0, 4.257], [8.027, 4.013, 4.257], [8.027, 0.0, 4.257], [4.019, 6.031, 5.695], [4.018, 1.993, 5.691], [8.015, 6.031, 5.693], [8.015, 1.994, 5.692], [4.645, 4.027, 8.775], [6.016, 6.628, 7.068], [6.015, 1.408, 7.066], [2.003, 6.008, 7.112], [2.002, 1.997, 7.111], [2.008, 8.012, 8.55], [7.395, 4.029, 8.776], [2.011, 4.0, 8.55], [7.509, 8.041, 8.968], [4.529, 8.041, 8.967], [6.017, 6.048, 9.535], [6.019, 2.023, 9.53], [2.006, 3.973, 11.101], [2.006, -0.04, 11.124], [4.147, 5.972, 11.303], [4.149, 1.968, 11.303], [6.02, 3.973, 11.379], [7.891, 1.969, 11.302], [7.892, 5.968, 11.302], [6.021, 7.982, 11.43], [2.006, 5.976, 12.535], [2.006, 1.97, 12.535], [3.998, 3.97, 12.966], [8.043, 3.97, 12.967], [3.987, -0.044, 12.98], [8.055, -0.043, 12.978], [6.021, 1.958, 13.123], [6.021, 5.969, 13.126], [6.024, -0.046, 14.693], [3.946, 5.973, 14.639], [6.021, 3.966, 14.694], [3.947, 1.966, 14.639], [2.008, -0.043, 14.612], [8.099, 5.976, 14.636], [2.009, 3.97, 14.594], [8.098, 1.963, 14.637], [4.005, -0.044, 16.306], [2.008, 5.973, 16.315], [4.002, 3.969, 16.312], [2.008, 1.965, 16.315], [8.041, -0.044, 16.317], [6.024, 5.976, 16.353], [8.043, 3.968, 16.305], [6.024, 1.961, 16.354], [6.027, -0.045, 18.003], [4.021, 5.976, 17.997], [6.03, 3.968, 17.988], [4.021, 1.962, 17.998], [2.011, -0.044, 17.998], [8.026, 5.971, 18.004], [2.005, 3.968, 18.004], [8.026, 1.967, 18.004], [4.025, -0.045, 19.641], [2.014, 5.966, 19.666], [4.03, 3.968, 19.681], [2.014, 1.969, 19.668], [8.028, -0.045, 19.659], [6.02, 5.958, 19.709], [8.018, 3.968, 19.696], [6.019, 1.978, 19.709], [6.033, -0.045, 21.31], [4.048, 5.91, 21.378], [5.989, 3.969, 21.436], [4.047, 2.029, 21.38], [2.025, -0.046, 21.291], [8.001, 5.936, 21.354], [2.033, 3.968, 21.326], [8.0, 2.0, 21.355]]}, "structure_relaxed_in_r2scan": {"lattice_angstrom": [[8.027, 0.0, 0.0], [0.0, 8.027, 0.0], [-1.725, -4.047, 39.727]], "species": ["Ir", "Ir", "Ir", "Ir", "Ir", "Ir", "Ir", "Ir", "Ga", "Ga", "Ga", "Ga", "Ga", "Ga", "Ga", "Ga", "Ge", "Ir", "Ge", "Ge", "Ge", "Ge", "Ge", "Ge", "Ge", "Ge", "Ge", "Ge", "Ge", "Ge", "Ge", "Ge", "Ge", "Ge", "Ge", "Ge", "Ge", "Ge", "Ge", "Ge", "Ge", "Ge", "Ge", "Ge", "Ge", "Ge", "Ge", "Ge", "Ge", "Ge", "Ge", "Ge", "Ge", "Ge", "Ge", "Ge", "Ge", "Ge", "Ge", "Ge", "Ge", "Ge", "Ge", "Ge", "Ge", "Ge", "Ge", "Ge", "Ge", "Ge", "Ge", "Ge", "Ge", "Ge", "Ge", "Ge", "Ge", "Ge", "Ge", "Ge", "Ge", "Ge", "Ge", "Ir", "Ir", "Ga", "Ga", "Ga", "Ga", "Ga", "Ga", "Ga", "Ga", "Ir", "Ir", "Ir", "Ir", "Ir", "Ir", "Ir", "Ir", "Ga", "Ga", "Ga", "Ga", "Ga", "Ga", "Ga", "Ga", "Ir", "Ir", "Ir", "Ir", "Ir", "Ir", "Ir", "Ir", "Ga", "Ga", "Ga", "Ga", "Ga", "Ga", "Ga", "Ga", "Ir", "Ir", "Ir", "Ir", "Ir", "Ir", "Ir", "Ir", "Ga", "Ga", "Ga", "Ga", "Ga", "Ga", "Ga", "Ga"], "cartesian_positions_angstrom": [[5.774, 4.015, -16.876], [1.726, 4.014, -16.853], [3.742, 1.956, -16.813], [3.742, 6.073, -16.813], [1.716, 8.028, -16.688], [7.726, 6.026, -16.519], [7.726, 2.003, -16.516], [5.744, 8.028, -16.203], [3.8, 4.015, -15.352], [7.763, 4.015, -15.042], [1.787, 5.948, -15.085], [1.787, 2.082, -15.084], [3.632, 8.028, -14.984], [7.847, 8.027, -14.886], [5.632, 2.184, -14.861], [5.632, 5.847, -14.861], [2.234, 4.015, -13.326], [4.773, 4.015, -13.096], [7.264, 4.015, -12.612], [3.185, 8.028, -12.589], [0.623, 8.027, -12.572], [4.072, 5.885, -11.572], [4.071, 2.144, -11.573], [8.028, 2.031, -11.304], [8.028, 5.997, -11.302], [2.098, 2.13, -9.99], [2.099, 5.899, -9.99], [5.975, 1.928, -9.953], [5.976, 6.101, -9.953], [2.046, 8.028, -8.662], [5.993, 4.014, -8.598], [5.987, 8.028, -8.46], [2.012, 4.014, -8.449], [0.048, 0.001, -7.158], [7.986, 4.014, -7.117], [3.966, 8.027, -7.096], [4.039, 4.014, -7.089], [4.011, 6.021, -5.675], [4.011, 2.006, -5.675], [0.0, 6.029, -5.699], [0.0, 1.999, -5.699], [6.02, 2.007, -4.257], [6.02, 6.02, -4.257], [2.007, 2.007, -4.257], [2.007, 6.02, -4.257], [6.02, 4.013, -2.838], [6.02, 8.027, -2.838], [2.007, 4.013, -2.838], [2.007, 8.027, -2.838], [0.0, 0.0, -1.419], [0.0, 4.013, -1.419], [4.013, 0.0, -1.419], [4.013, 4.013, -1.419], [0.0, 2.007, 0.0], [0.0, 6.02, 0.0], [4.013, 2.007, 0.0], [4.013, 6.02, 0.0], [2.007, 6.02, 1.419], [2.007, 2.007, 1.419], [6.02, 6.02, 1.419], [6.02, 2.007, 1.419], [2.007, 8.027, 2.838], [2.007, 4.013, 2.838], [6.02, 8.027, 2.838], [6.02, 4.013, 2.838], [4.013, 4.013, 4.257], [4.013, 0.0, 4.257], [8.027, 4.013, 4.257], [8.027, 0.0, 4.257], [4.012, 6.019, 5.7], [4.001, 2.007, 5.697], [8.038, 6.02, 5.693], [8.037, 2.002, 5.69], [4.638, 3.996, 8.743], [6.029, 6.178, 7.1], [6.022, 2.117, 7.099], [2.009, 6.009, 7.13], [2.003, 1.998, 7.134], [2.006, 8.012, 8.562], [7.383, 4.02, 8.704], [1.993, 4.001, 8.569], [7.4, 8.016, 8.755], [4.639, 8.013, 8.748], [6.016, 5.975, 9.595], [6.018, 1.964, 9.597], [2.01, 3.985, 11.129], [2.015, -0.029, 11.127], [4.149, 5.995, 11.305], [4.15, 1.976, 11.305], [6.022, 3.973, 11.376], [7.889, 1.978, 11.304], [7.888, 5.993, 11.304], [6.016, 7.991, 11.388], [2.006, 5.992, 12.53], [2.006, 1.976, 12.529], [3.984, 3.984, 12.982], [8.058, 3.984, 12.987], [3.985, -0.029, 13.004], [8.06, -0.029, 12.984], [6.021, 1.978, 13.096], [6.021, 5.99, 13.094], [6.026, -0.03, 14.689], [3.957, 5.989, 14.649], [6.022, 3.983, 14.684], [3.957, 1.978, 14.649], [2.007, -0.03, 14.626], [8.086, 5.992, 14.646], [2.011, 3.983, 14.617], [8.087, 1.974, 14.646], [4.009, -0.03, 16.25], [2.008, 5.985, 16.379], [4.012, 3.983, 16.247], [2.008, 1.98, 16.381], [8.039, -0.03, 16.248], [6.024, 5.989, 16.386], [8.037, 3.983, 16.24], [6.024, 1.977, 16.388], [6.039, -0.032, 18.0], [4.033, 5.98, 17.998], [6.021, 3.982, 18.006], [4.032, 1.983, 17.998], [2.003, -0.031, 17.993], [8.012, 5.993, 18.005], [2.01, 3.982, 17.996], [8.012, 1.971, 18.006], [4.038, -0.032, 19.565], [2.016, 5.986, 19.686], [4.022, 3.981, 19.642], [2.016, 1.976, 19.688], [8.017, -0.032, 19.634], [6.014, 5.965, 19.802], [8.02, 3.981, 19.605], [6.014, 1.997, 19.802], [6.027, -0.033, 21.322], [4.037, 5.919, 21.384], [5.979, 3.982, 21.446], [4.037, 2.043, 21.384], [2.035, -0.033, 21.272], [8.007, 5.952, 21.339], [2.026, 3.981, 21.301], [8.007, 2.01, 21.34]]}}], "notes_on_the_results": {"notes": ["at electron barriers under 0.28 eV the Fermi level is inside r²SCAN's own conduction band, whose electrons may hold the barrier up", "at hole barriers under 0.02 eV the Fermi level is inside r²SCAN's own valence band, whose holes may hold the barrier up", "the search could add or remove atoms at the chemical potentials given, as if from a reservoir, and the interface energy includes what that gained; had the two crystals been their only source, with pure elements left over, the same cells would give 0.85 J/m², or less if those elements reacted in turn"]}, "run_times": ["structure search with the learned potential PET-MAD, 6 runs (87 to 204 atoms): 474 to 839 s each on 16 vCPUs (AMD EPYC, Intel Xeon).", "r²SCAN relaxation in our DFT code, 3 runs (141 to 168 atoms): 362 to 653 s each on 16 vCPUs (AMD EPYC, Intel Xeon).", "r²SCAN single point in our DFT code (162 atoms): 468 s on 60 vCPUs (AMD EPYC).", "r²SCAN relaxation in our DFT code (204 atoms): 386 s on 60 vCPUs (Intel Xeon).", "r²SCAN single point in our DFT code, 2 runs (168 to 204 atoms): 183 to 224 s each on 60 vCPUs (AMD EPYC).", "r²SCAN single point in our DFT code (141 atoms): 510 s on 16 vCPUs (Intel Xeon)."]}